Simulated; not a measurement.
{"formula": "SrMg4AgIn2", "space_group": "R-3m", "property": "orbital make-up of the electronic states", "method": {"name": "r²SCAN, with Löwdin's projections of the states", "program": "our DFT code", "known_error": "In our tests on 61 crystals, our DFT code and VASP agreed within 0.05 eV on a centre and 1 point on a share nine times in ten, but another choice of orbitals often changes a share by 10 to 60% of itself, and typically moves a centre by 0.1 eV, or by 0.3 for an early metal's d and 0.7 for a metal's p."}, "notes": ["Our DFT code projects the states on free atoms' orbitals, made orthogonal by Löwdin's method, and our own script averages over energy, so counts and shares are approximate.", "A shell's centre is the mean energy of the middle 80% of its filled states, over all its element's atoms, and its marks are the means around their 10% and 90% points. Its count includes its share of the bonds, so a formally empty shell has one too.", "Energies are from the Fermi level, and states are counted down to −12 eV, or −17 for In 5s and In 5p. A shell may have gaps between its marks, so its centre is a mean and needn't be a level. Weight in a distant band can pull a mark far out, and the centre too.", "Densities of states are of both spins, and are converged to about 5%, except beside narrow peaks and in dips. Those at the Fermi level are averaged over about 0.1 eV, so beside a steep edge they take in its tail.", "The rest of the states lies in shells that aren't named, such as most elements' outer s, or in no orbital, as between the atoms. Most metals' empty p shells aren't projected on, so their neighbours' counts and shares take in part of that weight.", "The empty d shell of Sr is projected on for the shares, and not for the counts.", "The d shell of Sr is wide enough to take in part of the neighbours' states, so its weight at the Fermi level can be too high.", "These states are calculated without spin–orbit coupling, which would split In 5p."], "structure": {"cell": {"a": 4.911, "c": 28.399}, "sites": [["Sr", "3a", 0, 0, 0], ["Mg", "6c", 0, 0, 0.1354], ["Mg", "6c", 0, 0, 0.4062], ["Ag", "3b", 0, 0, 0.5], ["In", "6c", 0, 0, 0.2536]], "relaxed_in": "r²SCAN", "starting_structure": "a calculated one from the Alexandria database"}, "values": {"filled_shells": {"Ag 4d": {"electrons_per_atom": 9.9, "centre_eV": -5.51, "lower_mark_eV": -5.9, "upper_mark_eV": -5.0}, "In 5s": {"electrons_per_atom": 1.6, "centre_eV": -5.74, "lower_mark_eV": -7.3, "upper_mark_eV": -2.7}, "In 5p": {"electrons_per_atom": 3.7, "centre_eV": -2.07, "lower_mark_eV": -4.5, "upper_mark_eV": -0.5}}, "states_at_the_fermi_level_per_eV_per_atom": 0.27, "mean_states_per_eV_per_atom_in_ranges_from_the_fermi_level": {"−1.5 to 0 eV": 0.38, "−0.3 to 0 eV": 0.25, "0 to 0.3 eV": 0.33, "0 to 1.5 eV": 0.4}, "shares_at_the_fermi_level_percent": {"In 5p": 36, "Sr 4d": 26, "In 5s": 3, "Ag 4d": 1, "the rest": 35}, "states_at_the_fermi_level_per_eV_per_atom_of_its_element": {"Sr 4d": 0.55, "Ag 4d": 0.018, "In 5s": 0.029, "In 5p": 0.38}}, "ground_state": {"method": "r²SCAN", "program": "our DFT code", "energy_above_hull_meV_per_atom": 106, "magnetic_order": "none"}, "notes_on_the_results": {"notes": ["Within 1.5 eV of the Fermi level the density of states, per eV and atom and averaged over about 0.1 eV, is highest (0.52) at the upper end of that range. Within 1.5 eV of the Fermi level it is lowest (0.25) at −0.05 eV."]}, "run_times": {"this_property": ["Our DFT code, r²SCAN single point with density of states, 2 runs (8 atoms, 9×9×9 k-mesh, 16×16×16 k-mesh for the density of states): 44 to 46 s each on 16 vCPUs (Intel Xeon).", "Of these, the runs added for the analysis of the shells (methods run: r²SCAN) used 12 vCPU-minutes.", "Of these, the runs added for the analysis of the Fermi level (methods run: r²SCAN) used 12 vCPU-minutes.", "A calculation may also rest on runs that weren't added for it."]}}